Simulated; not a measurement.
{"material": "amorphous SiO₂/largely crystalline HfO₂ with an oxide layer of 75% Li and 25% Ta", "family": "dipole layers between amorphous silica and largely crystalline hafnia", "design": {"dopant": "Ta", "codopant": "Li", "share": 75}, "added_cations_1e14_per_cm2": {"Li": 5.44, "Ta": 1.81}, "method": "Learned potentials made this structure. NEP89 quenched the two films, and PET-MAD relaxed them, and then, with every mass set to 25 u, melted the middle of the stack at 5000 K, held it at 3200 K for 4.5 ps, cooled it to 1400 K in 9 ps and then to 100 K, and relaxed it. r²SCAN at 500 eV (PAW, Γ point, dipole correction) then relaxed it for up to 12 steps, towards 0.12 eV/Å. Atoms tagged 0 stayed where the potentials put them, and those tagged 2 moved as one body. The undoped stacks' and crystalline oxides' values were calculated beforehand in the DFT code, with the same PAW files. A threshold shift is the vacuum step of a blank, which is the same stack with a layer of HfO₂, less this stack's.", "check_against_measurements": "This method missed its check: for six elements, differences between mean shifts were 0.32 V off, where 0.25 was allowed and predicting no change gives 0.44. That supports a large change's direction, and not its size. The other quantities are unchecked. No measured shift was compared for Li.", "limits": "There is no silicon channel, gate metal or fixed charge, and the layer was put at the interface by hand. The potentials have no explicit long-range electrostatics. PET-MAD's energies favour large dipoles more than r²SCAN's do, so it probably exaggerates differences between layers. The slab's free faces can set its gap. The melt's height is fixed by an assumed volume for each oxide, which the added thickness mostly repeats.", "note": "This is one small glass. Its step scatters from glass to glass by 0.6 to 1.2 V, depending on the layer, so only the mean of many is a prediction. A state's shares are as the DFT code divides it among the atoms, and another division would give other shares.", "zero_of_the_shifts": "The blank only adds HfO₂ to HfO₂, which should shift nothing, yet its vacuum step lies 0.26 ± 0.05 V from that of the stack with no layer, for an unknown cause. So the zero of these shifts is unsure by about that much, and those from the blank were mostly more negative than the measured ones.", "threshold_shift_of_all_cells_V": {"mean": -0.899, "standard_error": 0.077, "cells": 127, "mean_from_the_stack_with_no_layer": -0.644}, "r2SCAN": {"vacuum_step_hafnia_less_silica_eV": -1.267, "slab_gap_eV": 3.634, "highest_filled_state_shares": {"O": 0.95, "Si": 0.0, "Hf": 0.05, "Li": 0.0, "Ta": 0.0}, "lowest_empty_state_shares": {"O": 0.33, "Si": 0.02, "Hf": 0.05, "Li": 0.0, "Ta": 0.6}, "threshold_shift_V": -0.234, "largest_force_left_eV_per_angstrom": 0.083, "dopants": {"Li": {"effective_coordination_number": 3.08, "oxygen_bond_angstrom": 1.95, "share_of_its_oxygens_on_Si": 0.83, "share_of_its_oxygens_on_Hf": 0.42}, "Ta": {"effective_coordination_number": 5.18, "oxygen_bond_angstrom": 1.961, "share_of_its_oxygens_on_Si": 0.45, "share_of_its_oxygens_on_Hf": 0.55}}, "Si_O_Si_bridges": 40, "oxygens_on_one_Si": 16, "O_O_bonds": 0}, "structure_from_the_learned_potentials": {"cell_angstrom": [10.5, 10.5, 28.0], "elements": "O Si O O O O Si O O O Si O O O Si O O Si O Si O Si O O O Si O Si Si O Si Si O O O O Si O O O O O Si O O O O O Si Si Si Si O O O O O O O O Si O O Si Si Si O O Si O Si O O Hf O Hf Hf Hf Hf O Hf O Hf Hf O O Hf O Hf O Hf O Hf O O Hf O O O Hf O Hf O O O O O O O O O O Hf O O O O O O O O O O O Hf Hf Hf O Hf O O Hf O O O O Hf O Hf O Hf O O O O Li O O Li Ta O O Li Li O Ta Li O Li O", "tags": "0101000010011010010001010111010000100011110111101101010110111110100100111122112212211212121122221111122122211221212221111222122111121211122221211111111111111111", "positions_angstrom": [[2.121, 7.28, 5.275], [6.348, 9.006, 9.962], [10.264, 1.556, 8.01], [1.521, 3.374, 14.387], [2.691, 8.242, 7.764], [8.355, 8.876, 6.829], [4.831, 10.38, 6.159], [0.05, 10.174, 6.049], [6.744, 9.397, 13.033], [6.27, 8.581, 8.397], [0.687, 0.964, 6.786], [1.716, 9.764, 14.452], [1.396, 2.438, 10.001], [10.127, 7.461, 5.646], [3.213, 9.615, 13.796], [0.096, 8.623, 8.062], [5.405, 4.219, 6.425], [5.217, 5.166, 10.252], [1.073, 3.748, 7.615], [0.381, 2.865, 8.769], [3.674, 9.359, 5.58], [9.314, 1.795, 13.446], [3.021, 3.514, 5.752], [6.92, 7.718, 10.675], [0.8, 4.905, 5.291], [4.904, 2.937, 12.113], [4.122, 6.111, 10.932], [2.388, 2.783, 15.624], [0.868, 6.426, 5.859], [4.946, 3.594, 10.634], [1.425, 3.586, 6.039], [3.498, 0.993, 8.381], [4.831, 1.484, 5.684], [4.603, 10.494, 7.751], [7.291, 10.22, 10.487], [6.742, 6.724, 6.668], [9.913, 8.779, 6.6], [4.023, 2.496, 7.983], [3.355, 0.78, 9.944], [1.162, 4.378, 11.884], [9.222, 9.155, 11.93], [8.722, 6.516, 12.088], [6.857, 8.356, 6.911], [5.889, 3.502, 13.334], [3.111, 10.42, 12.379], [9.893, 3.622, 9.878], [6.709, 5.253, 10.932], [1.055, 6.288, 7.477], [2.224, 4.196, 13.148], [7.135, 6.555, 11.769], [1.317, 7.613, 8.367], [9.64, 7.728, 12.684], [0.813, 2.128, 5.636], [0.685, 7.531, 12.389], [2.126, 0.716, 7.529], [5.166, 1.35, 11.838], [9.538, 0.557, 17.416], [6.137, 9.443, 5.915], [8.178, 1.01, 12.626], [1.584, 7.504, 9.914], [4.184, 0.228, 11.21], [10.402, 2.176, 12.282], [8.657, 3.146, 14.061], [5.452, 5.758, 7.038], [7.829, 10.048, 12.052], [3.242, 7.932, 6.247], [4.287, 6.706, 6.431], [4.846, 9.354, 10.574], [4.372, 2.923, 6.44], [5.309, 5.519, 8.645], [0.411, 3.148, 11.119], [9.324, 7.869, 14.233], [3.975, 1.917, 18.195], [5.726, 8.266, 14.405], [2.543, 3.319, 20.704], [4.294, 4.733, 21.19], [9.814, 5.524, 18.241], [9.654, 2.205, 18.745], [4.293, 9.98, 21.203], [6.048, 5.845, 20.91], [5.992, 8.61, 18.561], [9.542, 3.315, 20.708], [0.793, 4.73, 21.19], [4.385, 5.77, 16.99], [2.599, 5.611, 13.722], [2.543, 0.593, 20.907], [9.647, 8.8, 18.533], [4.292, 8.606, 22.675], [2.268, 8.385, 18.586], [7.789, 3.358, 22.663], [3.899, 0.522, 16.782], [1.474, 1.644, 16.361], [9.544, 2.064, 22.292], [2.543, 8.567, 20.72], [4.29, 3.361, 22.661], [0.794, 9.979, 21.203], [2.29, 9.794, 17.012], [4.17, 9.311, 19.033], [1.039, 1.943, 19.0], [8.595, 7.066, 15.836], [4.943, 6.71, 15.417], [7.795, 4.731, 21.193], [0.793, 6.165, 22.721], [7.762, 9.658, 18.97], [4.294, 0.922, 22.72], [6.04, 3.321, 20.706], [6.041, 8.568, 20.72], [2.622, 4.06, 16.659], [5.863, 4.052, 16.608], [0.794, 0.921, 22.722], [0.796, 3.359, 22.661], [0.485, 7.277, 18.754], [2.544, 7.312, 22.299], [4.325, 4.468, 18.977], [7.799, 6.165, 22.724], [9.543, 0.588, 20.912], [6.046, 0.593, 20.91], [0.948, 4.661, 19.125], [5.622, 6.791, 18.121], [7.137, 8.622, 15.934], [0.799, 9.764, 19.159], [9.545, 5.843, 20.906], [9.542, 8.564, 20.718], [4.293, 6.166, 22.719], [6.201, 3.538, 18.553], [7.792, 9.978, 21.205], [6.044, 2.069, 22.29], [10.216, 5.965, 16.366], [2.473, 3.226, 18.645], [10.21, 8.88, 16.506], [3.403, 3.213, 12.654], [2.544, 2.069, 22.289], [7.409, 1.89, 18.412], [2.542, 5.845, 20.905], [8.492, 7.178, 17.952], [9.95, 0.819, 14.613], [7.523, 0.52, 16.937], [7.794, 0.92, 22.725], [9.545, 7.311, 22.299], [0.794, 8.606, 22.675], [6.045, 7.314, 22.301], [2.847, 6.886, 17.448], [7.789, 8.605, 22.677], [4.382, 9.95, 14.902], [7.654, 5.389, 15.202], [1.346, 5.346, 15.694], [9.608, 3.614, 17.513], [5.701, 10.278, 17.289], [1.519, 6.254, 11.275], [6.984, 3.667, 14.885], [3.75, 1.983, 15.364], [6.215, 6.777, 13.073], [4.213, 6.375, 12.859], [1.965, 7.317, 13.678], [7.061, 1.876, 15.648], [0.606, 10.421, 15.886], [3.535, 7.667, 10.134], [3.7, 8.134, 13.409], [0.676, 8.8, 10.98], [7.749, 4.658, 19.08]]}, "structure_after_r2SCAN": {"cell_angstrom": [10.5, 10.5, 28.0], "elements": "O Si O O O O Si O O O Si O O O Si O O Si O Si O Si O O O Si O Si Si O Si Si O O O O Si O O O O O Si O O O O O Si Si Si Si O O O O O O O O Si O O Si Si Si O O Si O Si O O Hf O Hf Hf Hf Hf O Hf O Hf Hf O O Hf O Hf O Hf O Hf O O Hf O O O Hf O Hf O O O O O O O O O O Hf O O O O O O O O O O O Hf Hf Hf O Hf O O Hf O O O O Hf O Hf O Hf O O O O Li O O Li Ta O O Li Li O Ta Li O Li O", "tags": "0101000010011010010001010111010000100011110111101101010110111110100100111122112212211212121122221111122122211221212221111222122111121211122221211111111111111111", "positions_angstrom": [[2.121, 7.28, 5.275], [6.36, 8.882, 9.968], [10.264, 1.556, 8.01], [1.598, 2.925, 14.234], [2.691, 8.242, 7.764], [8.355, 8.876, 6.829], [4.831, 10.38, 6.159], [0.05, 10.174, 6.049], [6.849, 9.174, 13.008], [6.27, 8.581, 8.397], [0.687, 0.964, 6.786], [1.755, 9.308, 14.352], [1.458, 2.426, 9.945], [10.127, 7.461, 5.646], [3.236, 9.262, 13.669], [0.096, 8.623, 8.062], [5.405, 4.219, 6.425], [5.223, 4.973, 10.198], [1.073, 3.748, 7.615], [0.381, 2.865, 8.769], [3.674, 9.359, 5.58], [9.485, 1.526, 13.394], [3.021, 3.514, 5.752], [6.887, 7.544, 10.621], [0.8, 4.905, 5.291], [4.97, 2.75, 12.022], [4.108, 5.835, 10.956], [2.484, 2.415, 15.477], [0.868, 6.426, 5.859], [5.03, 3.369, 10.525], [1.425, 3.586, 6.039], [3.498, 0.993, 8.381], [4.831, 1.484, 5.684], [4.603, 10.494, 7.751], [7.337, 10.056, 10.495], [6.742, 6.724, 6.668], [9.913, 8.779, 6.6], [4.023, 2.496, 7.983], [3.346, 0.688, 9.934], [1.204, 4.243, 11.929], [9.308, 8.924, 11.85], [8.796, 6.293, 11.866], [6.857, 8.356, 6.911], [6.023, 3.247, 13.202], [3.077, 10.14, 12.301], [9.919, 3.569, 9.925], [6.736, 5.059, 10.821], [1.055, 6.288, 7.477], [2.264, 3.978, 13.178], [7.193, 6.345, 11.65], [1.317, 7.613, 8.367], [9.689, 7.466, 12.562], [0.813, 2.128, 5.636], [0.747, 7.271, 12.361], [2.126, 0.716, 7.529], [5.144, 1.144, 11.83], [9.581, 0.118, 17.179], [6.137, 9.443, 5.915], [8.316, 0.774, 12.592], [1.622, 7.45, 9.908], [4.156, 0.058, 11.168], [10.51, 1.956, 12.193], [8.815, 2.839, 14.062], [5.452, 5.758, 7.038], [7.928, 9.829, 12.022], [3.242, 7.932, 6.247], [4.287, 6.706, 6.431], [4.851, 9.206, 10.556], [4.372, 2.923, 6.44], [5.309, 5.519, 8.645], [0.47, 3.038, 11.112], [9.259, 7.551, 14.084], [4.122, 1.539, 18.061], [5.797, 7.992, 14.303], [2.537, 2.796, 20.51], [4.287, 4.21, 20.995], [9.808, 5.018, 18.052], [9.585, 1.76, 18.534], [4.287, 9.457, 21.009], [6.042, 5.322, 20.715], [5.989, 8.208, 18.383], [9.536, 2.792, 20.514], [0.787, 4.208, 20.995], [4.475, 5.347, 16.837], [2.616, 5.322, 13.924], [2.537, 0.07, 20.713], [9.659, 8.278, 18.379], [4.286, 8.083, 22.481], [2.287, 7.895, 18.395], [7.783, 2.835, 22.468], [3.915, 0.168, 16.611], [1.69, 1.218, 16.283], [9.538, 1.541, 22.097], [2.536, 8.044, 20.525], [4.284, 2.838, 22.466], [0.788, 9.456, 21.009], [2.332, 9.373, 16.878], [4.154, 8.853, 18.865], [0.985, 1.463, 18.822], [8.674, 6.649, 15.691], [5.085, 6.44, 15.353], [7.789, 4.208, 20.999], [0.787, 5.642, 22.526], [7.789, 9.173, 18.794], [4.288, 0.399, 22.526], [6.034, 2.798, 20.511], [6.035, 8.045, 20.526], [2.682, 3.664, 16.534], [5.893, 3.627, 16.457], [0.788, 0.398, 22.527], [0.79, 2.836, 22.466], [0.508, 6.767, 18.584], [2.538, 6.789, 22.105], [4.324, 4.027, 18.804], [7.793, 5.642, 22.529], [9.537, 0.065, 20.718], [6.039, 0.07, 20.715], [0.953, 4.163, 18.925], [5.614, 6.378, 18.022], [7.257, 8.369, 15.868], [0.811, 9.258, 18.957], [9.538, 5.32, 20.711], [9.535, 8.041, 20.524], [4.287, 5.643, 22.525], [6.128, 2.928, 18.373], [7.786, 9.455, 21.011], [6.038, 1.546, 22.096], [10.261, 5.551, 16.198], [2.435, 2.725, 18.458], [10.297, 8.407, 16.356], [3.517, 3.157, 12.584], [2.538, 1.546, 22.095], [7.429, 1.354, 18.189], [2.536, 5.322, 20.71], [8.499, 6.675, 17.782], [10.144, 0.498, 14.494], [7.551, -0.022, 16.655], [7.788, 0.397, 22.531], [9.539, 6.788, 22.105], [0.788, 8.083, 22.481], [6.039, 6.791, 22.106], [2.836, 6.42, 17.168], [7.783, 8.082, 22.482], [4.404, 9.621, 14.767], [7.687, 5.004, 15.119], [1.633, 5.322, 15.901], [9.64, 3.142, 17.267], [5.686, 9.894, 17.134], [1.529, 6.065, 11.152], [7.073, 3.263, 14.782], [3.875, 1.662, 15.212], [6.336, 6.526, 13.005], [4.282, 6.019, 12.896], [1.977, 7.022, 13.696], [7.105, 1.422, 15.445], [0.664, 10.0, 15.824], [3.579, 7.484, 10.258], [3.78, 7.812, 13.252], [0.842, 8.702, 11.104], [7.742, 4.055, 18.89]]}, "run_times": ["melt and quench of 2 cells with the learned potential PET-MAD, 64 runs (160 atoms): 2,686 to 5,239 s each on 4 vCPUs (AMD EPYC, Intel Xeon).", "r²SCAN relaxation, 127 runs (160 atoms): 99 to 911 s each on 16 vCPUs (AMD EPYC, Intel Xeon).", "HSE06 single point, 3 runs (160 atoms): 622 to 738 s each on 16 vCPUs (Intel Xeon)."]}